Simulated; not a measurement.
{"formula": "Cu2GaBS4", "space_group": "I-4", "property": "Seebeck coefficient against doping and temperature", "of": {"carriers": "holes"}, "method": {"name": "Boltzmann equation at a constant relaxation time, on HSE06's bands with spin–orbit coupling, as our own script fitted them to its levels and r²SCAN's", "program": "The DFT code and BoltzTraP2 26.3.1"}, "notes": ["BoltzTraP2 interpolated the bands from 363 k-points that symmetry leaves distinct, and misses further points near the edges by about 1 meV.", "Each mass is that of one parabolic band with as many holes and the same conductivity or Seebeck coefficient.", "The values without an axis are for grains of all orientations side by side.", "While one sign of carrier conducts, the coefficient depends on how the relaxation time changes with energy, and not on its length. The second set of values has scattering in proportion to the density of states, which in doped crystals missed measurements by more, nearly always falling short, and sometimes had the wrong sign.", "Doping only moves the Fermi level in the static crystal's bands, which is crude at 10²¹ per cm³. Phonon drag and polarons are left out, and whether the crystal can be so doped or so heated isn't calculated.", "The remaining notes are on the crystal's structure and ground state.", "r²SCAN puts Cu's and Ag's filled d levels too high, so such a compound's gap is typically 0.6 to 1.1 eV too narrow, and can close."], "caution": "Some of these results are doubtful; see the notes after them.", "structure": {"cell": {"a": 5.138, "c": 9.851}, "sites": [["Cu", "2a", 0, 0, 0], ["Cu", "2c", 0, 0.5, 0.25], ["Ga", "2b", 0, 0, 0.5], ["B", "2d", 0, 0.5, 0.75], ["S", "8g", 0.2185, 0.2778, 0.8627]], "relaxed_in": "r²SCAN", "starting_structure": "a calculated one from the Open Quantum Materials Database"}, "values": {"net_doping_per_cm3": [1e+18, 1e+19, 1e+20, 1e+21], "seebeck_coefficient_microvolt_per_K": {"300 K": [597, 401, 222, 98], "600 K": [727, 529, 335, 163], "900 K": [786, 588, 391, 202]}, "seebeck_coefficient_with_scattering_by_density_of_states_microvolt_per_K": {"300 K": [485, 292, 129, 28], "600 K": [617, 419, 230, 80], "900 K": [694, 496, 301, 130]}, "seebeck_coefficient_by_axis_microvolt_per_K": {"a": {"300 K": [607, 410, 226, 100], "600 K": [731, 533, 339, 166], "900 K": [789, 591, 394, 205]}, "c": {"300 K": [580, 386, 215, 94], "600 K": [719, 521, 328, 158], "900 K": [779, 581, 384, 197]}}, "conductivity_over_relaxation_time_1e18_per_ohm_m_s": {"300 K": [0.027, 0.27, 2.6, 24], "600 K": [0.023, 0.23, 2.3, 21], "900 K": [0.02, 0.2, 1.9, 18]}, "conductivity_over_relaxation_time_by_axis_1e18_per_ohm_m_s": {"a": {"300 K": [0.025, 0.25, 2.5, 23], "600 K": [0.023, 0.23, 2.3, 21], "900 K": [0.019, 0.19, 1.9, 18]}, "c": {"300 K": [0.03, 0.3, 2.8, 25], "600 K": [0.024, 0.24, 2.4, 21], "900 K": [0.02, 0.2, 1.9, 18]}}, "fermi_level_below_the_valence_band_top_eV": {"300 K": [-0.1, -0.04, 0.03, 0.14], "600 K": [-0.28, -0.16, -0.04, 0.11], "900 K": [-0.5, -0.32, -0.14, 0.06]}, "conductivity_mass_in_electron_masses": {"300 K": [1.1, 1.1, 1.1, 1.2], "600 K": [1.2, 1.2, 1.2, 1.4], "900 K": [1.4, 1.4, 1.5, 1.6]}, "seebeck_mass_in_electron_masses": {"300 K": [2.2, 2.3, 2.5, 3.5], "600 K": [3.0, 3.1, 3.1, 3.5], "900 K": [3.2, 3.2, 3.2, 3.3]}, "highest_power_factor_over_relaxation_time_1e10_W_per_m_K2_s": {"300 K": 23, "600 K": 56, "900 K": 73}, "doping_at_that_power_factor_per_cm3": {"300 K": 1e+21, "600 K": 1e+21, "900 K": 1e+21}, "seebeck_coefficient_at_that_power_factor_microvolt_per_K": {"300 K": 98, "600 K": 163, "900 K": 202}, "with_a_coefficient_of_at_least_100_microvolt_per_K": {"highest_power_factor_over_relaxation_time_1e10_W_per_m_K2_s": {"300 K": 23}, "doping_at_that_power_factor_per_cm3": {"300 K": 9e+20}, "seebeck_coefficient_at_that_power_factor_microvolt_per_K": {"300 K": 101}}, "gap_of_these_bands_eV": 3.07}, "ground_state": {"method": "r²SCAN", "program": "dft", "energy_above_hull_meV_per_atom": 9, "magnetic_order": "none"}, "notes_on_the_results": {"notes": ["The bands are r²SCAN's, corrected by a fit to HSE06's own levels at 76 k-points. Near the edges the fit misses a point that is left out of it by about 12 meV, on average.", "The bands have a gap of 3.07 eV, against a gap of 2.19 eV in r²SCAN with spin–orbit coupling.", "Within 0.3 eV of their top, the valence bands have maxima at Γ (one valley), at Γ (one valley, shared by 2 bands, 0.12 eV lower), at a point near k = (0.01, 0.56, 0) (4 valleys, in one spin–orbit branch, 0.16 eV lower) and at a point near k = (0.01, 0.56, 0) (4 valleys, in one spin–orbit branch, 0.18 eV lower). Here k is in the reciprocal axes of the conventional cell. Valleys with a barrier of under 15 meV between them count as one. Where the coupling parts the spins, a valley that is named for a point may lie beside it.", "The highest power factor is sought among the dopings of 10¹⁷ to 10²¹ per cm³ that give the coefficient the carriers' own sign, and leave the Fermi level within 0.5 eV of the gap. At 300, 600 and 900 K it is still rising at one of those limits. At 300 K its coefficient is under 100 μV/K in size, so the carriers' own conduction of heat would leave a poor thermoelectric."], "on_the_method": {"known_error": "In our only tests with gaps over 1 eV in r²SCAN, on three oxides and TiCoSb, whose gaps reach 2.2 eV, it fell short of all 14 measured coefficients, typically by a third."}}, "run_times": {"this_property": ["r²SCAN+SOC single point with band energies, 5 runs (8 atoms, 75 k-points): from 7 s (bands at 23 k-points) to 30 s (bands at 164 k-points) on 16 vCPUs (AMD EPYC), summing to 95 s.", "r²SCAN+SOC single point with band energies, 3 runs (8 atoms, 75 k-points): from 14 s (bands at 5 k-points) to 31 s (bands at 13 k-points) on 4 vCPUs, summing to 67 s.", "Gaussian-process model of a hybrid's correction to the bands, 4 runs: 2 to 4 s each on 4 vCPUs (AMD EPYC), summing to 10 s.", "HSE06+SOC single point with band energies, 3 runs (8 atoms, 32 k-points, light settings): from 91 s (bands at 20 k-points) to 2.5 min (bands at 28 k-points) on 16 vCPUs (AMD EPYC), summing to 5.8 min.", "BoltzTraP2, band interpolation and Boltzmann transport (8 atoms, 18 bands, 363 irreducible k-points): 27 s on 4 vCPUs (AMD EPYC).", "BoltzTraP2, band interpolation and search for valleys (8 atoms, 18 bands, 363 irreducible k-points): 22 s on 4 vCPUs (AMD EPYC).", "Together these used 2.1 vCPU-hours."]}}